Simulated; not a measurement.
{"title": "A matched pair for the selective deposition of Mo: MoCl₅, with aniline as the inhibitor, on Pt(111) and on SiO₂", "precursor": "MoCl₅ [molybdenum pentachloride]", "inhibitor": "aniline", "series": ["Selective deposition: MoCl₅ [molybdenum pentachloride], after aniline, on two surfaces. The first is each member in turn, and the second is amorphous SiO₂ with 4.1 OH per nm²", "Selective deposition: MoCl₅ [molybdenum pentachloride], after each inhibitor, on two surfaces. The first is bare Pt(111), and the second is amorphous SiO₂ with 4.1 OH per nm²"], "method": "Plane-wave PAW DFT, on periodic slabs. Learned potentials quenched any glass and proposed the poses and paths, and r²SCAN+rVV10 refined the lowest, so it gives the structures, bond lengths and charges. The other functionals' energies are single points on those structures, with hybrids only where the slab has a gap. A lower pose or path may exist, and only a few sorts of first reaction were searched. On a layer those were up to three sorts at what is left of the surface, and one attack on the inhibitor.", "known_errors": "Such calculations failed our test of whether they predict a measured selectivity. A kinetic rule, which we fixed beforehand, turned their energies into a call of growth on one surface, on the other, or with no selectivity. It was right for 22 of 50 published cases (44%), where always saying “no selectivity” is right for 25. Of the 25 selective cases it got 6 and had 3 backwards, and it called 9 of the other 25 selective. Where all the functionals agreed it was right for 19 of 38. On 24 further cases it got 11, as does that same guess. This tests the slabs, the energies and that rule together, and says nothing of any one energy's accuracy. The simpler comparisons of rates that are given here weren't tested themselves, and neither they nor the methods' agreement should be read as a forecast of whether or where a film grows. Each surface is one small, ideal patch, which is taken to stay as it is. A rate is that of the most reactive site that was found, however scarce, so a face with few such sites can seem as reactive as one with many. Steps, grain boundaries, dirt, later reactions, the precursor's decomposition in the gas and the growth of nuclei are left out, so a ratio of first steps' rates isn't a film's selectivity. This method's transition states missed our check against measurements: r²SCAN+rVV10 put 18 of 19, mostly of small molecules on silicon and metals, lower against the gas than experiments do, and was off by 0.38 eV on average (76% of their mean size, or 3.7 decades in a rate at 250 °C), and rev-vdW-DF2 by 0.30 eV (59%). A second check judged r²SCAN+rVV10's mean errors by pass marks that we fixed beforehand. Its measurements are mostly of small molecules, and its desorptions mostly of weakly bound ones, near 200 K. The 55 free-energy barriers to desorption from metals were 22% off, mostly too high, which passes, but is no better than guessing one value for all (rev-vdW-DF2 was 30% off, mostly too low, and misses). Without Au and Ag r²SCAN+rVV10's error is 32%, which would miss. The 31 on bare oxides and graphite were 18% off, which passes (rev-vdW-DF2 was 29% off, and misses). The 20 prefactors of desorption were 1.5 decades off, mostly too high, which only just passes, but is no better than guessing one value for all. The 16 free-energy barriers to a first reaction on metals were 26% off, mostly too low, which misses (rev-vdW-DF2 was 26% off, mostly too low, and misses). The 14 free-energy barriers to a layer's decomposition on metals were 51% off, mostly too high, which misses, and is no better than guessing one value for all (rev-vdW-DF2 was 50% off, and misses). The worst was four times too high, in a perfect layer that left its fragments no free site, and 3 more layers gave no value. The 10 chances that a precursor reacts at a collision were 4.2 decades off, too high in 8, which misses, and is no better than guessing one value for all (rev-vdW-DF2 was 4.0 decades off, too high in 8, and misses). About half of those references are our estimates from the dose that saturates a face, whereas the calculation is for its best site. The 12 chances that H₂ or CH₄ reacts at a collision with a metal were 1.6 decades off, too high in 12, which passes (rev-vdW-DF2 was 1.0 decades off, too high in 10, and passes). The 43 full layers' densities were 27% off, which misses. On metals the outcome was right for 42 of 43 molecules that react on heating, and 18 of 27 that leave whole, which misses. Another 5 of its slowest cases hadn't ended. No rate was checked for a precursor of Mo, Ru or Hf, on a native oxide, or for any precursor on a layer. The SiO₂ slab isn't in its lowest form. The values here count from the slab as it was prepared, unless they say otherwise.", "definitions": "Energies are electronic ones, in eV, with no zero-point term. A binding energy, a top and a reaction energy count from the surface and the molecule apart, and are negative where they lie lower. A reaction's top is its highest saddle, or what stands in for one, and its products may lie higher still. Its barrier is that top above the whole molecule's bound state, as it's given. No barrier was searched between that state and the gas or a path's start, so the desorption barrier is taken as the binding's size. A reaction's values are those of the site where its path was followed, and its product may lie lower at another. A table of the fastest reaction's rates takes each method's own fastest at each temperature. But on a layer each reaction's way in from the gas was followed too, and gives the top where it's the harder step. A star marks what is bound to the surface, and ·H a molecule or ligand that has taken up a hydrogen.", "rates": {"about": "Rates are by transition-state theory, from each named method's energies on r²SCAN+rVV10's structures, with a value for each temperature. The spread is the range of the methods' logarithms. rev-vdW-DF2 and optB88-vdW are close kin, so their agreement shows little. Gases are ideal, with their translation, rigid rotation, symmetry number and spin. Calculated vibrations are r²SCAN+rVV10's harmonic ones, of the whole molecule and of the surface's light atoms that it engages. A small imaginary one counts as real, and any under 50 cm⁻¹ is raised to that. Vibrations from the clean face are r²SCAN+rVV10's harmonic ones for the same sort of state without the inhibitor, so they leave out any entropy that crowding takes. Estimated vibrations come from a rule of ours, which turns a gas's rigid motions into soft vibrations and is fitted to calculated ones, so their prefactors are only typical ones. On 919 calculated states, most of them outside that fit, it misses the free energy's thermal part by 12% on average (about 13-fold in a rate at 280 °C), and by far more with bulky ligands, so it's shifted to match a like calculated state where there is one. Every site is taken to cover 0.2 nm², to match the calculated one, to ignore its neighbours and to trap each molecule that strikes it while it's empty. Desorption follows from that by detailed balance. “At once” marks a constant over kT/h, about 10¹³ s⁻¹, where this theory fails and no spread is given. A reaction's rate is how fast an unreacted site is converted for good, if that were its only reaction. A product can fall back until its by-product leaves, or until a further step uses it up, which is assumed to take a second. Only the time that a site spends unreacted is counted, so a rate can exceed that step's. An H atom that splits off an arriving molecule on a metal is assumed not to return. The rate includes the wait for a molecule, so it can't exceed the collisions, and methods that all reach that limit may still differ on the barrier. Tunnelling, other conformers and a weakly bound molecule's free gliding are left out, so the spread isn't the whole error. These are single steps on an ideal face, and not rates of growth.", "celsius": [250, 400, 550], "pressures_Pa": {"precursor": 10, "inhibitor": 100}}, "surfaces": {"Pt(111)": {"is": "bare Pt(111)", "work_function_eV": {"r²SCAN+rVV10": 5.82}}, "SiO₂": {"is": "amorphous SiO₂ with 4.1 OH per nm²", "note": "This is one patch of 1.5 nm² of one glass, whose sites differ from each other and from other patches'. It has strained small rings, and hollows about 5 Å deep.", "slab's_band_edges_from_the_vacuum_eV": {"r²SCAN+rVV10": {"highest_filled": -8.15, "lowest_empty": -1.93}, "HSE06-D3(BJ)": {"highest_filled": -9.09, "lowest_empty": -1.75}}}}, "precursor_on_the_clean_surfaces": {"Pt(111)": {"cell": "1.07 nm², 64 atoms before the gas, 3×3 k-points and 570 eV", "doubts": ["Some of these results are doubtful; see the notes after them."], "whole_molecule": {"held_by": "2 bonds between its Mo and the face's Pt and 4 bonds between its Cl and the face's Pt", "shortest_distances_Å": {"its Mo to the face's Pt": 2.5, "its Cl to the face's Pt": 2.38}, "its_most_stretched_bond": "Mo–Cl, by 17%", "bader_charge_of_the_bound_molecule_e": -0.37, "binding_energy_eV": {"r²SCAN+rVV10": -3.28, "rev-vdW-DF2": -2.52, "optB88-vdW": -2.5, "spread": "0.78 eV (24%)"}, "vibrations": "calculated", "desorption": {"log10_prefactor_per_second_at_400_C": 17.8, "log10_rate_constant_per_second": {"r²SCAN+rVV10": [-12.5, -5.7, -1.4], "rev-vdW-DF2": [-5.1, 0.0, 3.2], "optB88-vdW": [-4.9, 0.2, 3.4], "spread": [7.6, 5.9, 4.8]}}}, "fastest_reaction_by_r²SCAN+rVV10_at_400_C": {"equation": "MoCl₅ → MoCl₄* + Cl*", "doubts": ["Some of these results are doubtful; see the notes after them."], "sort": "scission of its Mo–Cl bond", "lengths_at_its_top_Å": {"Mo–Cl, parting": 3.59}, "bader_charge_of_the_gas's_atoms_at_its_end_e": -0.41, "barrier_eV": {"r²SCAN+rVV10": 0.18, "rev-vdW-DF2": 0.16, "optB88-vdW": 0.15, "spread": "0.03 eV (17%)"}, "top_eV": {"r²SCAN+rVV10": -3.11, "rev-vdW-DF2": -2.36, "optB88-vdW": -2.35, "spread": "0.76 eV (24%)"}, "reaction_energy_eV": {"r²SCAN+rVV10": -3.42, "rev-vdW-DF2": -2.58, "optB88-vdW": -2.5, "spread": "0.92 eV (27%)"}, "vibrations": "calculated", "log10_prefactor_per_second_at_400_C": 12.9, "notes_on_the_results": {"doubts": ["By r²SCAN+rVV10 at 400 °C its product mostly falls back, so its rate rests on the assumed further step, and would be higher if that is quicker, as when its parts move apart on the metal or one of them desorbs."]}}, "log10_rate_of_the_fastest_reaction_per_site_per_second": {"r²SCAN+rVV10": [1.7, 1.4, 1.2], "rev-vdW-DF2": [0.9, 0.8, 0.6], "optB88-vdW": [0.4, 0.4, 0.3], "spread": [1.3, 1.0, 0.9]}, "notes_on_the_results": {"doubts": ["In r²SCAN+rVV10 the sizes of the face's moments grow by 4 μB in all under the bound molecule, and the binding includes that change.", "The program warned of the electronic state or energy of the bound molecule (unconfirmed state)."]}}, "SiO₂": {"cell": "1.45 nm², 101 atoms before the gas, 1×1 k-points and 540 eV", "whole_molecule": {"held_by": "1 bond between its Mo and the face's O and 1 hydrogen bond between its Cl and the face's H", "shortest_distances_Å": {"its Mo to the face's O": 2.28, "its Cl to the face's H": 2.11}, "bader_charge_of_the_bound_molecule_e": -0.04, "binding_energy_eV": {"r²SCAN+rVV10": -1.08, "rev-vdW-DF2": -0.9, "optB88-vdW": -1.18, "HSE06-D3(BJ)": -1.15, "spread": "0.28 eV (26%)"}, "vibrations": "calculated", "desorption": {"log10_prefactor_per_second_at_400_C": 17.6, "log10_rate_constant_per_second": {"r²SCAN+rVV10": [8.3, 10.4, 11.7], "rev-vdW-DF2": [10.0, 11.7, 12.8], "optB88-vdW": [7.4, 9.7, 11.1], "HSE06-D3(BJ)": [7.6, 9.9, 11.3], "spread": [2.6, 2.0, 1.7]}}}, "fastest_reaction_by_r²SCAN+rVV10_at_400_C": {"equation": "O–H* + MoCl₅ → O–MoCl₄* + HCl", "doubts": ["Some of these results are doubtful; see the notes after them."], "sort": "exchange of its Cl with the face's O–H", "lengths_at_its_top_Å": {"O–H, parting": 1.83, "H–Cl, forming": 1.31, "Mo–O, forming": 1.96}, "barrier_eV": {"r²SCAN+rVV10": 0.66, "rev-vdW-DF2": 0.6, "optB88-vdW": 0.56, "HSE06-D3(BJ)": 0.64, "spread": "0.10 eV (15%)"}, "top_eV": {"r²SCAN+rVV10": -0.41, "rev-vdW-DF2": -0.31, "optB88-vdW": -0.62, "HSE06-D3(BJ)": -0.51, "spread": "0.31 eV (76%)"}, "reaction_energy_with_the_by_product_in_the_gas_eV": {"r²SCAN+rVV10": -0.2, "rev-vdW-DF2": -0.15, "optB88-vdW": -0.4, "HSE06-D3(BJ)": -0.35, "spread": "0.25 eV (125%)"}, "the_same_with_the_product_settled_to_a_lower_form_which_the_rates_do_not_use_eV": {"r²SCAN+rVV10": -0.67, "rev-vdW-DF2": -0.5, "optB88-vdW": -0.65, "HSE06-D3(BJ)": -0.72, "spread": "0.22 eV (33%)"}, "desorption_barrier_of_the_by_product_eV": {"r²SCAN+rVV10": 0.34, "rev-vdW-DF2": 0.31, "optB88-vdW": 0.4, "HSE06-D3(BJ)": 0.37, "spread": "0.09 eV (26%)"}, "vibrations": "calculated", "log10_prefactor_per_second_at_400_C": 13.3, "notes_on_the_results": {"doubts": ["Another proposed path, which might be lower, came to nothing in DFT."]}}, "log10_rate_of_the_fastest_reaction_per_site_per_second": {"r²SCAN+rVV10": [3.1, 2.3, 1.8], "rev-vdW-DF2": [2.2, 1.6, 1.2], "optB88-vdW": [4.1, 3.7, 3.1], "HSE06-D3(BJ)": [3.8, 3.0, 2.4], "spread": [1.9, 2.1, 1.9]}, "other_reactions": [{"equation": "MoCl₅ → MoCl₄* + Cl*", "no_result": "DFT followed it, but its top, its product or its rate was unsound, so its values are left out. As calculated it wasn't clearly faster than those that are given, though it might be."}]}}, "inhibitor_on_the_clean_surfaces": {"Pt(111)": {"cell": "1.07 nm², 64 atoms before the gas, 3×3 k-points and 570 eV", "doubts": ["Some of these results are doubtful; see the notes after them."], "whole_molecule": {"held_by": "6 bonds between its C and the face's Pt", "shortest_distances_Å": {"its C to the face's Pt": 2.14}, "its_most_stretched_bond": "C–C, by 7%", "bader_charge_of_the_bound_molecule_e": 0.3, "binding_energy_eV": {"r²SCAN+rVV10": -2.67, "rev-vdW-DF2": -2.17, "optB88-vdW": -2.0, "spread": "0.67 eV (25%)"}, "vibrations": "calculated", "desorption": {"log10_prefactor_per_second_at_400_C": 19.4, "log10_rate_constant_per_second": {"r²SCAN+rVV10": [-5.6, 0.0, 3.5], "rev-vdW-DF2": [-0.7, 3.8, 6.6], "optB88-vdW": [0.9, 5.1, 7.7], "spread": [6.5, 5.1, 4.2]}}}, "fastest_reaction_by_r²SCAN+rVV10_at_400_C": {"equation": "aniline → NHPh* + H*, by N–H scission", "doubts": ["Some of these results are doubtful; see the notes after them."], "sort": "scission of its N–H bond", "lengths_at_its_top_Å": {"N–H, parting": 1.55}, "bader_charge_of_the_gas's_atoms_at_its_end_e": -0.05, "barrier_eV": {"r²SCAN+rVV10": 1.08, "rev-vdW-DF2": 1.06, "optB88-vdW": 1.14, "spread": "0.08 eV (7%)"}, "reaction_energy_eV": {"r²SCAN+rVV10": -2.05, "rev-vdW-DF2": -1.47, "optB88-vdW": -1.27, "spread": "0.78 eV (38%)"}, "vibrations": "calculated", "log10_prefactor_per_second_at_400_C": 12.6, "notes_on_the_results": {"doubts": ["By r²SCAN+rVV10 at 400 °C its H could return within a second, so its rate holds only if that H is carried off."]}}, "log10_rate_of_the_fastest_reaction_per_site_per_second": {"r²SCAN+rVV10": [4.0, 5.2, 5.3], "rev-vdW-DF2": [4.1, 5.2, 5.2], "optB88-vdW": [3.4, 5.0, 4.3], "spread": [0.7, 0.2, 1.0]}, "other_reactions": [{"equation": "aniline → C₆H₆N* + H*, by C–H scission", "doubts": ["Some of these results are doubtful; see the notes after them."], "r²SCAN+rVV10": {"reaction_energy_eV": -1.84}, "notes_on_the_results": {"doubts": ["Its reaction energy is that of a lower form of the product, to which no way was calculated."]}}], "notes_on_the_results": {"doubts": ["The program warned of the electronic state or energy of the bound molecule (unconfirmed nonmagnetic state)."]}}, "SiO₂": {"cell": "1.45 nm², 101 atoms before the gas, 1×1 k-points and 540 eV", "whole_molecule": {"held_by": "1 hydrogen bond between its N and the face's H", "shortest_distances_Å": {"its N to the face's H": 1.73}, "bader_charge_of_the_bound_molecule_e": 0.11, "binding_energy_eV": {"r²SCAN+rVV10": -1.13, "rev-vdW-DF2": -1.03, "optB88-vdW": -1.3, "HSE06-D3(BJ)": -1.16, "ωB97M-V": -1.17, "spread": "0.27 eV (24%)"}, "vibrations": "calculated", "desorption": {"log10_prefactor_per_second_at_400_C": 17.1, "log10_rate_constant_per_second": {"r²SCAN+rVV10": [7.5, 9.6, 11.0], "rev-vdW-DF2": [8.5, 10.4, 11.6], "optB88-vdW": [5.8, 8.4, 9.9], "HSE06-D3(BJ)": [7.2, 9.4, 10.8], "ωB97M-V": [7.1, 9.4, 10.8], "spread": [2.7, 2.0, 1.7]}}}, "fastest_reaction_by_r²SCAN+rVV10_at_400_C": {"equation": "OH* + aniline → NHPh* + H₂O", "doubts": ["Some of these results are doubtful; see the notes after them."], "sort": "condensation of its N–H with the face's O–H group", "lengths_at_its_top_Å": {"N–H, parting": 1.34, "O–H, parting": 1.34, "Si–N, forming": 1.85, "H–O, forming": 1.18}, "barrier_eV": {"r²SCAN+rVV10": 1.66, "rev-vdW-DF2": 1.54, "optB88-vdW": 1.68, "HSE06-D3(BJ)": 1.67, "ωB97M-V": 1.8, "spread": "0.26 eV (16%)"}, "desorption_barrier_of_the_by_product_eV": {"r²SCAN+rVV10": 0.5, "rev-vdW-DF2": 0.38, "optB88-vdW": 0.46, "HSE06-D3(BJ)": 0.39, "ωB97M-V": 0.47, "spread": "0.12 eV (24%)"}, "vibrations": "calculated", "log10_prefactor_per_second_at_400_C": 11.8, "notes_on_the_results": {"doubts": ["An approximate top stands in for its transition state, so its rate is rough.", "Its top is a saddle that a separate search of ours found, and wasn't converged again here."]}}, "log10_rate_of_the_fastest_reaction_per_site_per_second": {"r²SCAN+rVV10": [-4.9, -3.9, -3.2], "rev-vdW-DF2": [-4.7, -3.7, -3.1], "optB88-vdW": [-3.6, -2.8, -2.3], "HSE06-D3(BJ)": [-4.7, -3.7, -3.1], "ωB97M-V": [-5.9, -4.7, -3.8], "spread": [2.3, 1.9, 1.5]}, "other_reactions": [{"equation": "aniline → NHPh* + H*, by N–H scission, opening one of the face's Si–O bonds", "r²SCAN+rVV10": {"reaction_energy_eV": -0.46}, "notes_on_the_results": {"doubts": ["At 400 °C its product mostly falls back."]}}]}}, "inhibitor_layers": {"Pt(111)": {"form": "a layer of whole aniline molecules (aniline → aniline*)", "molecules_in_the_cell": 3, "molecules_per_nm2": 1.8, "height_Å": 2.9, "bonds_to_the_face": {"C–Pt": {"for_each_molecule": 5.7, "mean_Å": 2.18}}, "share_of_the_face_hidden_from_above": 0.71, "widest_opening_from_above_Å": 2.5, "widest_opening_with_one_missing_Å": 7.7, "energy_of_adding_the_first_eV": {"r²SCAN+rVV10": -2.89, "rev-vdW-DF2": -2.37, "optB88-vdW": -2.19, "spread": "0.70 eV (24%)"}}, "SiO₂": {"form": "a layer of C₆H₆N from aniline, held by N–Si bonds, in place of some of the face's OH (aniline + OH* → C₆H₆N* + H₂O)", "molecules_in_the_cell": 5, "molecules_per_nm2": 3.4, "height_Å": 3.9, "bonds_to_the_face": {"N–Si": {"mean_Å": 1.7}}, "hydrogen_bonds": {"the face's O–H to its N": {"for_each_molecule": 0.2, "mean_Å": 1.78}, "its N–H to the face's O": {"for_each_molecule": 0.2, "mean_Å": 2.17}}, "share_of_the_face_hidden_from_above": 0.81, "widest_opening_from_above_Å": 3.2, "widest_opening_with_one_missing_Å": 4.3, "energy_of_adding_the_first_eV": {"r²SCAN+rVV10": 0.11, "rev-vdW-DF2": 0.12, "optB88-vdW": -0.07, "HSE06-D3(BJ)": -0.05, "ωB97M-V": 0.0, "spread": "0.19 eV (173%)"}, "notes_on_the_results": {"doubts": ["By r²SCAN+rVV10 this form wouldn't be taken up in 100 s at 100 Pa and then stay for a second, between 100 and 300 °C, so the layer may not form.", "At 200 °C, with the inhibitor at 100 Pa and what it gives off at 0.1 Pa, this layer's free energy is about 0.4 eV a cell above that of a layer of 1 molecule, by r²SCAN+rVV10 and a lone molecule's thermal terms. So it would fill only with more of the inhibitor, or less of that gas."]}}}, "precursor_on_a_full_layer": {"Pt(111)": {"note": "These take the layer as given, though r²SCAN+rVV10 doesn't show it to stay at 250 or 400 or 550 °C.", "cell": "1.67 nm², with 142 atoms in the slab and its layer, 2×2 k-points and a cutoff of 570 eV", "whole_molecule": {"held_by": "bonding of its Mo to an inhibitor's N and hydrogen bonding of its Cl to an inhibitor's H", "shortest_distances_Å": {"its Cl to an inhibitor's H": 2.23, "its Mo to an inhibitor's N": 2.3}, "height_of_its_Mo_above_the_undisturbed_layer's_highest_heavy_atom_Å": 1.9, "bader_charge_of_the_bound_molecule_e": -0.92, "binding_energy_eV": {"r²SCAN+rVV10": -2.45, "rev-vdW-DF2": -2.0, "optB88-vdW": -2.27, "spread": "0.45 eV (18%)"}, "vibrations": "estimated", "desorption": {"log10_prefactor_per_second_at_400_C": 18.2, "log10_rate_constant_per_second": {"r²SCAN+rVV10": [-4.7, 0.4, 3.6], "rev-vdW-DF2": [-0.3, 3.8, 6.4], "optB88-vdW": [-2.9, 1.8, 4.8], "spread": [4.4, 3.4, 2.8]}}}, "reactions": "No further reaction was searched, since in the learned potential the precursor reacts freely with the face itself. The products of scission of its Mo–Cl bond didn't keep their bonds as DFT relaxed them."}, "SiO₂": "It wasn't calculated, since this layer isn't shown to stay at any of these temperatures, by any of the methods."}, "precursor_on_a_layer_with_one_molecule_missing": {"Pt(111)": {"note": "These take the layer as given, though r²SCAN+rVV10 doesn't show it to stay at 250 or 400 or 550 °C.", "cell": "1.67 nm², with 128 atoms in the slab and its layer, 2×2 k-points and a cutoff of 570 eV", "not_searched": ["No further reaction was searched, since in the learned potential the precursor reacts freely with the face itself."], "whole_molecule": {"held_by": "bonding of its Mo to the face's Pt, bonding of its Cl to the face's Pt and hydrogen bonding of its Cl to an inhibitor's H", "shortest_distances_Å": {"its Cl to the face's Pt": 2.43, "its Mo to the face's Pt": 2.56}, "height_of_its_Mo_above_the_undisturbed_layer's_highest_heavy_atom_Å": -0.5, "bader_charge_of_the_bound_molecule_e": -0.83, "binding_energy_eV": {"r²SCAN+rVV10": -3.8, "rev-vdW-DF2": -2.96, "optB88-vdW": -3.03, "spread": "0.84 eV (22%)"}, "vibrations": "estimated", "desorption": {"log10_prefactor_per_second_at_400_C": 18.2, "log10_rate_constant_per_second": {"r²SCAN+rVV10": [-17.7, -9.7, -4.6], "rev-vdW-DF2": [-9.6, -3.4, 0.5], "optB88-vdW": [-10.3, -3.9, 0.1], "spread": [8.1, 6.3, 5.1]}}}, "fastest_reaction_by_r²SCAN+rVV10_at_400_C": {"equation": "MoCl₅ → MoCl₄* + Cl*", "doubts": ["Some of these results are doubtful; see the notes after them."], "sort": "scission of its Mo–Cl bond", "lengths_at_its_top_Å": {"Mo–Cl, parting": 3.18}, "barrier_eV": {"r²SCAN+rVV10": 0.24, "rev-vdW-DF2": 0.08, "optB88-vdW": 0.12, "spread": "0.16 eV (67%)"}, "top_eV": {"r²SCAN+rVV10": -3.56, "rev-vdW-DF2": -2.88, "optB88-vdW": -2.91, "spread": "0.68 eV (19%)"}, "reaction_energy_eV": {"r²SCAN+rVV10": -3.72, "rev-vdW-DF2": -3.1, "optB88-vdW": -3.19, "spread": "0.62 eV (17%)"}, "vibrations": "from the clean face and estimated", "log10_prefactor_per_second_at_400_C": 13.2, "notes_on_the_results": {"doubts": ["By r²SCAN+rVV10 at 400 °C its product mostly falls back, so its rate rests on the assumed further step, and would be higher if that is quicker, as when its parts move apart on the metal or one of them desorbs."]}}, "log10_rate_of_the_fastest_reaction_per_site_per_second": {"r²SCAN+rVV10": [-0.6, -0.3, -0.1], "rev-vdW-DF2": [1.5, 1.3, 1.2], "optB88-vdW": [1.7, 1.5, 1.3], "spread": [2.3, 1.8, 1.4]}}, "SiO₂": "It wasn't calculated, since this layer isn't shown to stay at any of these temperatures, by any of the methods."}, "comparison": {"about": "These are calculated steps on ideal slabs, and no forecast of whether or where a film grows, even where the methods agree. A rule that we built on such steps called 22 of 50 published cases of selective deposition rightly (44%), where always saying “no selectivity” gets 25. What follows comes from the same states as the rates above. The precursor's uptake is how often an empty site gains it for at least a second. Where the bound molecule stays that long, every collision is assumed to count, less any that a calculated saddle before that state turns back. Otherwise it's the collisions times the chance of its likeliest reaction that leaves its central atom there. It has a range where a product can fall back or carry that atom off, or where the whole molecule, if it ignored its neighbours, would fill most sites but leaves within a second, as the further step that uses that state up takes a second or no time. Where r²SCAN+rVV10 has a by-product leave within that second, its calculated exit is the further step, and gives no range. By our own criterion the inhibitor stays where a lone molecule takes the layer's form within 100 s at 100 Pa, and then can't return to the gas within a second. A form that loses an H to a metal, or an acidic one to a bare metallic nitride's N or a metal's adsorbed O (whose hop to the metal is assumed), stays instead unless it's over 0.2 eV uphill in free energy, with that H adsorbed or gone as H₂ at 0.1 Pa, and always where we lack the H's energy. The layer is then taken to be complete, unless heat removes one of its molecules, or takes one over the top of a scission on a metal (other than a β hydrogen's), within a second, which may only thin it, and the precursor then has no rate. Nor has it where a form that wouldn't last crosses such a top, or loses one of two fragments other than H, sooner than it returns to the gas. Otherwise, where no form stays the surface is taken to be clean, though a few molecules may still break there, and where only another form does, whose layer wasn't calculated, the precursor has no rate. A layer is full by our own cut-off on what a further molecule gains, and a missing molecule's site is as it was before the inhibitor came. Further bonds, cross-links and reactions of a molecule's leftover ligands are left out, and only a few sorts of loss were searched. A form that has given off a by-product is assumed not to return, though on a hydroxylated oxide it might, by taking a neighbouring OH's proton.", "the_inhibitor's_fate": {"Pt(111)": {"r²SCAN+rVV10": ["is thinned by heat", "has no known fate (its layer's energies and a lone molecule's disagree)", "stays in another form"], "rev-vdW-DF2": ["is thinned by heat", "stays in another form", "stays in another form"], "optB88-vdW": ["has no known fate (its layer's energies and a lone molecule's disagree)", "stays in another form", "doesn't stay"]}, "SiO₂": {"r²SCAN+rVV10": ["reacts too slowly to stay", "reacts too slowly to stay", "reacts too slowly to stay"], "rev-vdW-DF2": ["reacts too slowly to stay", "reacts too slowly to stay", "reacts too slowly to stay"], "optB88-vdW": ["reacts too slowly to stay", "reacts too slowly to stay", "reacts too slowly to stay"], "HSE06-D3(BJ)": ["reacts too slowly to stay", "reacts too slowly to stay", "reacts too slowly to stay"], "ωB97M-V": ["reacts too slowly to stay", "reacts too slowly to stay", "reacts too slowly to stay"]}}, "log10_of_the_precursor's_uptake_on_Pt(111)_over_that_on_SiO₂": {"without the inhibitor": {"r²SCAN+rVV10": [1.0, 1.8, 2.2], "rev-vdW-DF2": [2.0, 2.5, "0.3 to 2.8"], "optB88-vdW": [0.0, 0.2, "-2.0 to 1.0"], "spread": [2.0, 2.3, 4.2]}}, "at_400_C": {"the inhibitor": "By r²SCAN+rVV10, on Pt(111) the inhibitor has no known fate (its layer's energies and a lone molecule's disagree), and on SiO₂ it reacts too slowly to stay. On SiO₂ the inhibitor would react in about 10^3.9 s, so a longer dose or a slightly lower barrier would leave some of it. On SiO₂ the inhibitor's own barrier is rough, as its top is no saddle. By rev-vdW-DF2 and optB88-vdW, on Pt(111) it stays in another form.", "without the inhibitor": "By r²SCAN+rVV10, on Pt(111) the precursor binds by 3.3 eV and stays, and is assumed to be taken up at every collision, which is an upper limit, as any barrier on its way in is left out. On SiO₂ the precursor is taken up by reacting (O–H* + MoCl₅ → O–MoCl₄* + HCl), at about 10^2 s⁻¹. On SiO₂ that reaction may have an easier way than the one that is given, so the rate may be too low. Its calculated uptake is at least tenfold faster on Pt(111) by r²SCAN+rVV10 and rev-vdW-DF2, but within tenfold on the two by optB88-vdW. It's over 1 s⁻¹ on both by all 3 methods."}}, "run_times": {"about": "Measured hours of all the calculations that this pair draws on, most of which other records share. A card is a GPU.", "programs": ["dft", "dft", "PET-MAD-S 1.6.0", "dft-python", "simple-dftd3 1.7"], "r²SCAN+rVV10": {"core_hours": 1908.14}, "rev-vdW-DF2": {"core_hours": 141.99}, "optB88-vdW": {"core_hours": 141.42}, "HSE06-D3(BJ)": {"core_hours": 4.04, "card_hours": 0.14}, "ωB97M-V": {"core_hours": 6.77, "card_hours": 0.16}, "searches, and other runs": {"core_hours": 326.3, "card_hours": 0.18}}}